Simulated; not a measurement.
{"formula": "Mg4Ag3Ga4", "space_group": "C2/m", "property": "orbital make-up of the electronic states", "method": {"name": "r²SCAN, with Löwdin's projections of the states", "program": "our DFT code", "known_error": "In our tests on 61 crystals, our DFT code and VASP agreed within 0.05 eV on a centre and 1 point on a share nine times in ten, but another choice of orbitals often changes a share by 10 to 60% of itself, and typically moves a centre by 0.1 eV, or by 0.3 for an early metal's d and 0.7 for a metal's p."}, "notes": ["Our DFT code projects the states on free atoms' orbitals, made orthogonal by Löwdin's method, and our own script averages over energy, so counts and shares are approximate.", "A shell's centre is the mean energy of the middle 80% of its filled states, over all its element's atoms, and its marks are the means around their 10% and 90% points. Its count includes its share of the bonds, so a formally empty shell has one too.", "Energies are from the Fermi level, and states are counted down to −12 eV, or −17 for Ga 4s and Ga 4p. A shell may have gaps between its marks, so its centre is a mean and needn't be a level. Weight in a distant band can pull a mark far out, and the centre too.", "Densities of states are of both spins, and are converged to about 5%, except beside narrow peaks and in dips. Those at the Fermi level are averaged over about 0.1 eV, so beside a steep edge they take in its tail.", "The rest of the states lies in shells that aren't named, such as most elements' outer s, or in no orbital, as between the atoms. Most metals' empty p shells aren't projected on, so their neighbours' counts and shares take in part of that weight."], "values": {"filled_shells": {"Ag 4d": {"electrons_per_atom": 9.8, "centre_eV": -5.63, "lower_mark_eV": -6.3, "upper_mark_eV": -4.6}, "Ga 4s": {"electrons_per_atom": 1.4, "centre_eV": -6.55, "lower_mark_eV": -9.4, "upper_mark_eV": -1.9}, "Ga 4p": {"electrons_per_atom": 2.9, "centre_eV": -3.33, "lower_mark_eV": -7.3, "upper_mark_eV": -0.6}}, "states_at_the_fermi_level_per_eV_per_atom": 0.29, "mean_states_per_eV_per_atom_in_ranges_from_the_fermi_level": {"−1.5 to 0 eV": 0.29, "−0.3 to 0 eV": 0.28, "0 to 0.3 eV": 0.29, "0 to 1.5 eV": 0.31}, "shares_at_the_fermi_level_percent": {"Ga 4p": 52, "Ga 4s": 9, "Ag 4d": 5, "the rest": 34}, "states_at_the_fermi_level_per_eV_per_atom_of_its_element": {"Ag 4d": 0.049, "Ga 4s": 0.073, "Ga 4p": 0.42}}, "structure": {"cell": {"a": 28.922, "b": 4.431, "c": 3.112, "beta": 90.28}, "sites": [["Mg", "4i", 0.1805, 0, 0.4954], ["Mg", "4i", 0.4474, 0, 0.5106], ["Ag", "2a", 0, 0, 0], ["Ag", "4i", 0.3608, 0, 0.0078], ["Ga", "4i", 0.0912, 0, 0.9908], ["Ga", "4i", 0.2713, 0, 0.0021]], "relaxed_in": "r²SCAN", "starting_structure": "a calculated one from the Alexandria database"}, "ground_state": {"method": "r²SCAN", "program": "our DFT code", "energy_above_hull_meV_per_atom": 36, "magnetic_order": "none"}, "notes_on_the_results": {"notes": ["Within 1.5 eV of the Fermi level the density of states, per eV and atom and averaged over about 0.1 eV, is highest (0.37) at the upper end of that range. Within 1.5 eV of the Fermi level it is lowest (0.27) at −0.05 eV.", "The remaining notes are on the crystal's structure and ground state.", "The crystal's structure is within 0.1 Å of space group Cmmm.", "The crystal's relaxation began in space group P-1 with 11 atoms in the primitive cell, and ended within 0.03 Å of the higher symmetry of space group C2/m."]}, "run_times": {"this_property": ["Our DFT code, r²SCAN single point with density of states (11 atoms, 264 k-points, 1,575-point k-mesh for the density of states): 60 s on 16 vCPUs (AMD EPYC)."]}}